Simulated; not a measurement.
{"formula": "Ba2SiSe4", "space_group": "P2_1/m", "property": "point defect", "of": {"defect": "interstitial H"}, "method": {"name": "DD-RSH-CAM supercell at one k-point, with the atoms held where r²SCAN+rVV10 left them after a search in PBEsol, and corrected for its size", "program": "VASP 6.6.1, with our DFT code for the band gap and the permittivities, and pydefect 0.10.1 for the correction", "known_error": "Hydrogen's levels were 0.13 eV from measured ones on average in eight semiconductors, though in wide gaps it came out deep where a shallow state is also seen."}, "notes": ["Charges from +1 to −1 were calculated, in a supercell of 56 atoms whose images lie 11.8 Å apart. There, at one mean-value k-point, away from Γ, VASP relaxed eleven defect structures with PBEsol, and then, with r²SCAN+rVV10, the best at each charge that the defect held. A relaxation stops, often at its first step in the second functional, once it is predicted to gain under 4 meV more in the first or 8 meV in the second, and that gain is counted. One that runs out of steps may have up to 50 meV left. The size correction (after Kumagai and Oba) uses a static permittivity of 10.3 to 18.2 by axis.", "VASP then ran DD-RSH-CAM on four of the defect's structures and on the perfect cell, with the atoms held. Those are the states that were stable in r²SCAN or might become so, and the hybrid hasn't tested any other charge. The valence-band top is the perfect cell's highest level, moved by r²SCAN's step from its k-point to the true top, and the gap of 3.8 eV is DD-RSH-CAM's by our DFT code. DD-RSH-CAM's share of exact exchange falls from 100% at short range to 19% at long range, which is the inverse of the crystal's electronic permittivity, and is half way between at 0.4 Å.", "Only its likeliest places were calculated, so a lower one may have been missed. Only the nearest neighbours are listed, so longer bonds may be left out.", "The remaining notes are on the crystal's structure and ground state.", "The gap in r²SCAN+rVV10 is typically 20 to 30% too narrow, by our tests."], "caution": "The crystal's structure or ground state is in some doubt; see the notes after the results.", "structure": {"cell": {"a": 6.878, "b": 7.03, "c": 9.194, "beta": 109.24}, "sites": [["Ba", "2e", 0.2088, 0.25, 0.0415], ["Ba", "2e", 0.2956, 0.25, 0.5813], ["Si", "2e", 0.8007, 0.25, 0.2148], ["Se", "2e", 0.589, 0.25, 0.3595], ["Se", "2e", 0.6444, 0.25, 0.9534], ["Se", "4f", 0.0112, 0.5052, 0.277]], "relaxed_in": "r²SCAN+rVV10", "starting_structure": "a calculated one from the Materials Project"}, "values": {"host_band_gap_eV": 3.82, "stable_charges": [1, -1], "transition_levels": [{"charges": "+1/-1", "above_valence_band_eV": 2.08, "below_conduction_band_eV": 1.74}]}, "ground_state": {"method": "r²SCAN+rVV10", "program": "our DFT code", "energy_above_hull_meV_per_atom": 0, "magnetic_order": "none"}, "notes_on_the_results": {"notes": ["As the Fermi level rises through the gap, the defect's charge goes from +1 to −1. (+1/−1) lies 2.08 eV above the valence-band top and 1.74 eV below the conduction-band bottom. It takes more than one electron at once (negative U), and there the charge 0 lies 0.95 eV higher.", "Counting from the valence-band top, the study from r²SCAN+rVV10's energies, in HSE06's gap of 3.2 eV, has (+1/−1) at 1.58 eV. That puts (+1/−1) 1.67 eV below HSE06's conduction-band bottom.", "At a charge of +1, it has 1 Se at 1.63 Å. At a charge of −1, it has 1 Si at 1.55 Å.", "The remaining notes are on the crystal's structure and ground state.", "Learned potentials relaxed some other structures of this formula and put them higher, and DFT didn't calculate them, so one may still be lower."]}, "run_times": {"this_property": ["Our DFT code, r²SCAN DFPT permittivity and Born charges with their ground state (14 atoms, 36 k-points, 96-point k-mesh for the density and further k-points of its own for the field's response): 99 s on 16 vCPUs (AMD EPYC).", "Our DFT code, RPA@r²SCAN dielectric matrix at one q-point with its ground state (14 atoms, 2 k-points, 1,751 empty bands, 150 eV screening cutoff): 60 s on 16 vCPUs (AMD EPYC).", "Our DFT code, DD-RSH-CAM single point (14 atoms, 24 k-points): 2.3 min on 16 vCPUs (AMD EPYC).", "Our DFT code, DD-RSH-CAM's screened stand-in single point with band energies (14 atoms, 24 k-points, bands at 1 k-point): 2.9 min on 16 vCPUs (AMD EPYC).", "Our DFT code, r²SCAN single point, 2 runs (14 atoms): 5 s (24 k-points) and 21 s (96 k-points) on 4 vCPUs.", "Our DFT code, r²SCAN single point with band energies, 4 runs (14 atoms): from 14 s (24 k-points, bands at 11 k-points) to 31 s (24 k-points, bands at 75 k-points) on 4 vCPUs, summing to 90 s.", "Our DFT code, HSE06 single point with band energies (14 atoms, 24 k-points, bands at 1 k-point): 2.8 min on 16 vCPUs (AMD EPYC).", "Our DFT code, r²SCAN DFPT Γ-point phonons, permittivity and Born charges with their ground state (14 atoms, 36 k-points, 96-point k-mesh for the density and further k-points of its own for the field's response): 2.9 min on 16 vCPUs (AMD EPYC).", "pydefect, finite-size charge corrections, 21 runs: 2 to 4 s each on 4 vCPUs (AMD EPYC), summing to 54 s.", "Its runs, timed or not, include those on the perfect crystal, and the semilocal search for the defect's structures."]}}